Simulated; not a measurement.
{"formula": "ScIrGa4", "space_group": "Cmcm", "property": "electric field gradients and quadrupole couplings", "method": {"name": "r²SCAN", "program": "dft", "known_error": "These runs use's own PAW data, which differ from the ground state's."}, "notes": ["The gradients are for atoms at rest. Vzz is the tensor's principal value of largest size. A coupling is the size of eQVzz/h, for the isotope's tabulated quadrupole moment Q (Stone, IAEA, INDC(NDS)-0833, 2021). A site's number counts its element's sites in the structure's order.", "Spin–orbit coupling is left out, which can move the gradients at and beside Ir. In our tests it moved some heavy elements' by next to nothing, and Bi's in Bi₂Se₃ by over half."], "caution": "Some of these results are doubtful; see the notes after them.", "structure": {"cell": {"a": 4.137, "b": 14.939, "c": 6.599}, "sites": [["Sc", "4c", 0, 0.3682, 0.25], ["Ir", "4c", 0, 0.7201, 0.25], ["Ga", "4a", 0, 0, 0], ["Ga", "4c", 0, 0.5557, 0.25], ["Ga", "8f", 0, 0.177, 0.0457]], "relaxed_in": "r²SCAN", "starting_structure": "a calculated one from the Alexandria database"}, "values": {"sites": {"Sc": {"Vzz_1e21_V_per_m2": 3.27, "asymmetry": 0.49, "isotope": "45Sc", "quadrupole_coupling_size_MHz": 17.4, "highest_NQR_line_MHz": 3.63}, "Ir": {"Vzz_1e21_V_per_m2": 14.1, "asymmetry": 0.38, "Vzz_axis": "along c", "isotope": "191Ir", "quadrupole_coupling_size_MHz": 278, "highest_NQR_line_MHz": 142}, "Ga1": {"Vzz_1e21_V_per_m2": -7.41, "asymmetry": 0.75, "isotope": "69Ga", "quadrupole_coupling_size_MHz": 30.7, "highest_NQR_line_MHz": 16.7}, "Ga2": {"Vzz_1e21_V_per_m2": -15.1, "asymmetry": 0.2, "isotope": "69Ga", "quadrupole_coupling_size_MHz": 62.5, "highest_NQR_line_MHz": 31.4}, "Ga3": {"Vzz_1e21_V_per_m2": 5.03, "asymmetry": 0.36, "isotope": "69Ga", "quadrupole_coupling_size_MHz": 20.8, "highest_NQR_line_MHz": 10.6}}}, "ground_state": {"method": "r²SCAN", "program": "dft", "energy_above_hull_meV_per_atom": 71, "magnetic_order": "none"}, "notes_on_the_results": {"notes": ["By Löwdin's projections in the DFT code, Ir's d orbitals hold 8.15 electrons, and dxy + dx²−y² − (dxz + dyz)/2 − dz² is −0.01, with z along the axis of Vzz. These counts move charge from anions to cations, so they compare only between sites with like neighbours, and to about 0.03 electron. A positive imbalance makes Vzz more positive, but uneven p orbitals, which aren't counted, often outweigh it.", "The gradient at Ir is less sure than the known error says.", "At Sc, Ga1, Ga2 and Ga3, a coarser mesh of k-points may change the gradient by up to a quarter, or by 0.04 × 10²¹ V/m² where it is small."]}, "run_times": {"this_property": ["r²SCAN single point with electric field gradients (12 atoms, 900 k-points): 4.5 min on 4 vCPUs (Intel Xeon).", "r²SCAN single point with electric field gradients on a coarser k-mesh as a check (12 atoms, 480 k-points): 48 s on 4 vCPUs (Intel Xeon).", "r²SCAN single point (12 atoms, 480 k-points): 18 s on 16 vCPUs (AMD EPYC).", "Together these used 26 vCPU-minutes."]}}